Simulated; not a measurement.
{"reaction": "[Y(C₂H₃O₂)(H₂O)₆]²⁺ ⇌ [Y(C₂H₃O₂)(OH)(H₂O)₅]⁺ + H⁺", "what": "Loss of a proton from Y(III) with 1 × acetate, at a net charge of +2", "ligand": {"name": "acetate", "as_a_neutral_molecule": "C₂H₄O₂", "SMILES_without_its_movable_protons,_and_with_its_donors_numbered": "[O-:1]C(C)=[O:2]"}, "about": "An equilibrium in water at 25 °C and infinite dilution, of the sort that decides what wet etches, cleans and polishes dissolve and keep in solution. A complex here has one central atom, and is given in its lowest form found, with whatever number of bound waters that has. Ions and ligands are crossed to fill series, so many of these species would really precipitate, polymerise or react further, or form too slowly to be seen, and none of that is considered.", "series": ["Loss of a proton from M(III) with 1 × acetate, at a net charge of +2", "Loss of a proton from Y(III) with 1 × L, at a net charge of +2", "Loss of a proton from Y(III) with n × acetate, at a net charge of +3 − n", "Loss of a proton from Y(III) with 1 × acetate, at a net charge of q"], "method": {"solvent": "There are two models of the water, both inside a continuum. The fuller one gives each solute 12 explicit outer waters, beyond any that are bound to its centre. The other has no outer waters. The continuum has no hydrogen bonds, and hydrates small or highly charged ions too weakly, so without outer waters a reaction that neutralises charge is often too favourable by many powers of ten.", "structures": "The learned potential OrbMol-v2, with a cheap continuum and corrections from DFT, searched the number of bound waters, the donors, the protons' places, the shape and the conformation. The lowest forms were then relaxed in B3LYP-D4 by PySCF, in C-PCM water with SMD's radii, with def2-SVP on H to F, def2-TZVP on heavier atoms (less the main groups' f functions), and diffuse functions on N, chalcogens and halogens. They were ranked by their free energy in ωB97M-V, the main method, less 8 kJ/mol for each bound water, which is our estimate of its gain from outer waters. The lowest was given outer waters, as were any close second and any likely form with one or two more bound waters, which may last only among outer ones. The lowest of those was then taken, by that method and the potential's vibrations, or by DFT's own where those were in doubt. It's used in every method. The model with no outer waters uses the form from which that cluster was begun, which needn't be its own lowest. Except under its clusters, a species is described below as it is with no outer waters.", "outer_waters": "The learned potential searched about 250 arrangements of the outer waters on that form, and B3LYP-D4 relaxed the whole of the likeliest cluster in which the solute keeps its protons and ligands. Its vibrations are from one-sided differences of DFT's forces, less the potential's estimate of their anharmonic error. A solute X has the chemical potential of X(H₂O)₁₂, less that of (H₂O)₁₂ at a twelfth of the liquid's concentration. One minimum so stands for the liquid's many arrangements. Bound waters may come off as it relaxes, which leaves more than 12 outer ones, and those further ones are subtracted at water's own chemical potential. The solute's conformation isn't searched again among the waters, so it may keep an inner hydrogen bond that they would really open. A free ligand, or an ion with only water's ligands, usually has the mean of two or three independent searches. Any CCSD(T) value with outer waters is ωB97M-V's, plus what CCSD(T) changes in the reaction without them, in which each proton is for this counted as H₃O⁺ less H₂O. There is none if a species has another form among the waters.", "free_energies": "All methods share the terms for nuclear motion: a rigid rotor with B3LYP-D4's unscaled harmonic vibrations, from differences of its forces, with Grimme's free-rotor entropy for modes under about 100 cm⁻¹. Small imaginary wavenumbers, which waters' nearly free turns often give, count as real. The terms include the spin's multiplicity and the symmetry number, which for a complex and its clusters is that of its donors on the nearest ideal polyhedron, halved if it's chiral and its ligand isn't. A linear complex has the whole molecule's, if that is larger. Other forms, conformers and orbital degeneracy aren't counted. Solutes are at 1 mol/L, and water is the pure liquid.", "energies": "Final energies are single points by PySCF, in the def2-TZVPD basis with density fitting, in SMD's continuum of water at 25 °C, with SMD18's radii for Br and I and at least 2 Å for each metal. Elements past Kr have def2's scalar-relativistic core potentials, and there is no other relativity, no spin–orbit coupling and no counterpoise correction. The second continuum is C-PCM, with 1.2 times the van der Waals radii (1.32 Å for H, and at least 2.4 Å for metals) and no surface tensions. The values in a vacuum are on the same structures. There most ions with two or more negative charges don't bind their last electrons, which only the basis holds in. CCSD(T) is a composite estimate of its basis limit in a vacuum, with ωB97M-V's solvation energy added: Hartree–Fock in quadruple zeta, MP2's correlation extrapolated from triple and quadruple zeta (both by PySCF), and Psi4's DLPNO-CCSD(T) less its local MP2 in triple zeta, with its normal cut-offs, but for a tight one on pairs and looser ones on triples. The bases are jun-cc-pV(n+d)Z for H, B to F and Al to Cl, cc-pwCVnZ for the d block, and aug-cc-pwCVnZ less its highest diffuse shell for the heavier p block, with core potentials from Cu on. The d block's outer cores and the heavier p block's d shells are correlated, and other cores are frozen. On 14 small reactions of ours, the local approximation was 0.014 eV (0.6% of their mean size) from canonical CCSD(T) on average, and at most 0.04 eV (3%), and bound every complex a little too weakly.", "water": "With outer waters, a water molecule's chemical potential is the step from (H₂O)₁₂ to (H₂O)₁₃, by the means of about 16 searches of each. Without them, it's that of one molecule in the continuum, at 55.34 mol/L.", "protons": "With outer waters, the proton's chemical potential is calculated, as the step from (H₂O)₁₂ to H⁺(H₂O)₁₂. Without them it isn't calculated: its hydration free energy is −1112.5 kJ/mol, which Tissandier and colleagues derived from measurements (as given by Kelly, Cramer and Truhlar, J. Phys. Chem. B 111, 408).", "properties": "Charges, spins and Wiberg's bond orders are of ωB97M-V's orbitals in SMD, in intrinsic atomic orbitals that are built on the free atoms' Hartree–Fock orbitals. The frontier levels are that calculation's too, where the lowest empty one is often a diffuse state, and the dipole is about the centre of mass.", "tests": "Of 464 species that were searched again with twice the starts, 13 came out over 14 kJ/mol lower with outer waters, which is 2.5 powers of ten in a constant, and 13 as much higher. The largest fall was 25 kJ/mol. Of 925 searches of outer waters on ions that had several, 1 ended over 25 kJ/mol above their middle one, or the lower of two. Such a stray is left out, but wouldn't be noticed in a complex with a ligand, which nearly always has only one. In 189 reactions with no outer waters, ωB97M-V/def2-QZVPPD was 2.9 kJ/mol from the main method on average (4.2% of their free energies' mean size). In 189 reactions with no outer waters, ωB97M-V by Psi4 was 0.9 kJ/mol from the main method on average (1.3% of their free energies' mean size).", "runs": "The runs below include those on rival forms, whose warnings needn't apply to the forms that are used."}, "results": [{"model": "with 12 outer waters", "equation": "[Y(C₂H₃O₂)(H₂O)₆]²⁺ ⇌ [Y(C₂H₃O₂)(OH)(H₂O)₅]⁺ + H⁺", "known_error": "Against 183 pKa values of complexes and oxoacids that were measured, or follow from measured constants, ωB97M-V's values with 12 outer waters were 1.6 powers of ten off on average (26% of their mean size), with a mean error of −0.3. The other methods' average misses were: PBE0-D3(BJ) 2.2, r²SCAN-D4 2.6, CCSD(T) 2.1 (on 81). Between like-charged cases that differ only in the ion or the ligand, the 1548 changes were off by 55% of their measured mean size, and 90% of the 1221 of a power of ten or more had the right sign. Within one oxidation state, the 563 changes were off by 80% of their measured mean size, and 85% of the 362 of a power of ten or more had the right sign. The check of ωB97M-V, whose marks were 2 powers of ten, 50% and 85%, was missed. For the 27 with this case's charges, the mean error was −0.4, with a standard deviation of 1.6. Too few have this ion or this ligand to give an error for those.", "scatter": "Independent searches of one solute's outer waters scatter by about 6 kJ/mol, which here is a standard deviation of about 1.4 in the value.", "pKa": {"ωB97M-V": 7.7, "PBE0-D3(BJ)": 6.6, "r²SCAN-D4": 5.4, "CCSD(T)": 7.9}, "agreement": "The 4 methods agree in sign, and span 2.5, or 32% of ωB97M-V's value. They share the structures and the model of the water, whose errors aren't in that spread."}, {"model": "with no outer waters", "equation": "[Y(C₂H₃O₂)(H₂O)₆]²⁺ ⇌ [Y(C₂H₃O₂)(OH)(H₂O)₅]⁺ + H⁺", "known_error": "Against 184 pKa values of complexes and oxoacids that were measured, or follow from measured constants, ωB97M-V's values with no outer waters were 3.7 powers of ten off on average (61% of their mean size), with a mean error of −1.6. The other methods' average misses were: PBE0-D3(BJ) 3.7, r²SCAN-D4 3.6, LC-ωPBE-D3(BJ) 3.8, CCSD(T) 4.3 (on 98). Between like-charged cases that differ only in the ion or the ligand, the 1583 changes were off by 91% of their measured mean size, and 87% of the 1256 of a power of ten or more had the right sign. Within one oxidation state, the 564 changes were off by 118% of their measured mean size, and 85% of the 363 of a power of ten or more had the right sign. The check of ωB97M-V, whose marks were 2 powers of ten, 50% and 85%, was missed. For the 27 with this case's charges, the mean error was −3.1, with a standard deviation of 2.6. Too few have this ion or this ligand to give an error for those.", "pKa": {"ωB97M-V": 7.1, "PBE0-D3(BJ)": 9.8, "r²SCAN-D4": 8.3, "LC-ωPBE-D3(BJ)": 10.1, "CCSD(T)": 8.9}, "agreement": "The 5 methods agree in sign, and span 3.0, or 42% of ωB97M-V's value. They share the structures and the model of the water, whose errors aren't in that spread.", "in_another_continuum": {"ωB97M-V in C-PCM": 3.8}}], "free_energy's_parts_kJ_per_mol": {"ωB97M-V energy in a vacuum": 654.2, "ωB97M-V SMD solvation": 551.9, "the protons' cited hydration": -1112.5, "B3LYP-D4 nuclear motion, with spin and symmetry": -53.2, "total with no outer waters": 40.4, "ωB97M-V change to the model with outer waters": 3.7, "total with 12 outer waters": 44.1}, "species": [{"species": "[Y(C₂H₃O₂)(H₂O)₆]²⁺", "spin": "singlet", "coordination_number": 8, "shape": "dodecahedral", "bonds_to_the_centre": [{"donor": "carboxyl O of C₂H₃O₂", "B3LYP-D4_lengths_Å": [2.367, 2.401], "ωB97M-V_bond_orders": [0.34, 0.31]}, {"donor": "H₂O", "B3LYP-D4_lengths_Å": [2.39, 2.396, 2.399, 2.402, 2.407, 2.426], "ωB97M-V_bond_orders": [0.33, 0.32, 0.32, 0.32, 0.3, 0.3]}], "ωB97M-V_charges_e": {"Y": 1.5, "C₂H₃O₂": -0.58, "H₂O, on average": 0.18}, "most_positive_proton": {"on": "O", "ωB97M-V_charge_e": 0.437, "B3LYP-D4_bond_length_Å": 0.971}, "ωB97M-V_levels_eV": {"highest filled": -10.855, "lowest empty": 0.326}, "ωB97M-V_dipole_D": 15.76, "ωB97M-V_SMD_solvation_energy_kJ_per_mol": -936.9, "CCSD_T1_diagnostic": 0.0123, "B3LYP-D4_zero_point_energy_kJ_per_mol": 511.3, "symmetry_number": 1, "searched": {"relaxations by the learned potential": 176, "constitutions ranked by DFT": 21, "forms that DFT began to relax": 9}, "other_forms": [{"form": "[Y(C₂H₃O₂)(H₂O)₇]²⁺", "spin": "singlet", "shape": "square antiprismatic", "donors": {"carboxyl O of C₂H₃O₂": 1, "H₂O": 7}, "free_energy_above_it_with_no_outer_waters_kJ_per_mol": {"ωB97M-V": 5.1, "PBE0-D3(BJ)": 3.6, "r²SCAN-D4": 1.8, "LC-ωPBE-D3(BJ)": 7.9}}, {"form": "[Y(C₂H₃O₂)(H₂O)₈]²⁺", "spin": "singlet", "shape": "tricapped trigonal prismatic", "donors": {"carboxyl O of C₂H₃O₂": 1, "H₂O": 8}, "free_energy_above_it_with_no_outer_waters_kJ_per_mol": {"ωB97M-V": 18.6, "PBE0-D3(BJ)": 22.7, "r²SCAN-D4": 13.6, "LC-ωPBE-D3(BJ)": 28.7}}], "B3LYP-D4_harmonic_wavenumbers_cm⁻¹": "20 43 55 62 66 75 84 89 97 110 114 121 131 135 139 145 166 173 184 192 221 232 248 249 261 278 286 295 302 308 317 336 340 357 429 464 477 480 486 495 600 613 694 960 1015 1050 1348 1393 1420 1493 1518 1566 1566 1571 1573 1578 1623 3044 3130 3168 3750 3751 3752 3753 3756 3757 3825 3828 3830 3831 3835 3836", "B3LYP-D4_atoms_Å": "Y 0.000 0.000 0.000; O 1.755 0.758 1.396; C 2.400 -0.341 1.334; C 3.722 -0.486 2.031; O 1.916 -1.295 0.648; H 3.932 -1.540 2.258; H 4.506 -0.116 1.349; H 3.750 0.124 2.944; O -0.308 -2.067 -1.195; O 1.436 0.216 -1.906; O -1.441 1.244 1.459; O -0.821 -1.446 1.733; O -1.908 0.306 -1.406; O 0.142 2.367 -0.516; H -1.752 -1.419 2.006; H 0.333 -2.764 -0.979; H 1.001 2.777 -0.325; H -2.270 0.889 1.819; H -2.353 1.169 -1.430; H 1.280 0.923 -2.552; H -1.180 -2.489 -1.131; H -0.087 2.647 -1.416; H 1.642 -0.579 -2.423; H -1.901 -0.019 -2.321; H -0.597 -2.387 1.653; H -1.638 2.147 1.161", "forms_compared_with_outer_waters": {"about": "Each is from its own search, and as DFT left it. Their free energies are by ωB97M-V and the learned potential's vibrations, and are unsure by about 10 kJ/mol. ", "forms": [{"form": "[Y(C₂H₃O₂)(H₂O)₆]²⁺", "spin": "singlet", "shape": "dodecahedral", "donors": {"carboxyl O of C₂H₃O₂": 2, "H₂O": 6}, "free_energy_kJ_per_mol": 0}, {"form": "[Y(C₂H₃O₂)(H₂O)₇]²⁺", "spin": "singlet", "shape": "dodecahedral", "donors": {"carboxyl O of C₂H₃O₂": 1, "H₂O": 7}, "free_energy_kJ_per_mol": 10}, {"form": "[Y(C₂H₃O₂)(H₂O)₈]²⁺", "spin": "singlet", "shape": "capped square antiprismatic", "donors": {"carboxyl O of C₂H₃O₂": 1, "H₂O": 8}, "free_energy_kJ_per_mol": 23}, {"form": "[Y(C₂H₃O₂)(H₂O)₈]²⁺", "spin": "singlet", "shape": "tricapped trigonal prismatic", "donors": {"carboxyl O of C₂H₃O₂": 1, "H₂O": 8}, "free_energy_kJ_per_mol": 36}]}, "its_clusters_with_outer_waters": [{"hydrogen_bonds_given_to_the_outer_waters": 11, "hydrogen_bonds_taken_from_them": 3, "ωB97M-V_charge_on_them_e": 0.6, "B3LYP-D4_bonds_to_the_centre_Å": {"carboxyl O of C₂H₃O₂": [2.413, 2.435], "H₂O": [2.36, 2.363, 2.397, 2.423, 2.434, 2.443]}, "ωB97M-V_chemical_potential_less_that_with_no_outer_waters_kJ_per_mol": -28.8}], "the_first_cluster's_B3LYP-D4_atoms_Å": "Y 0.000 0.000 0.000; O 1.870 0.201 1.512; C 2.288 -0.979 1.307; C 3.479 -1.527 2.039; O 1.677 -1.706 0.457; H 3.201 -2.472 2.531; H 4.269 -1.760 1.308; H 3.860 -0.813 2.779; O -0.843 -1.810 -1.373; O 1.393 0.058 -1.904; O -1.108 1.515 1.564; O -0.941 -1.340 1.704; O -1.990 0.784 -1.082; O 0.826 2.274 -0.261; H -1.753 -0.998 2.143; H -0.252 -2.560 -1.635; H 1.790 2.281 -0.355; H -1.903 1.141 2.008; H -2.183 1.746 -0.938; H 1.078 0.615 -2.654; H -1.686 -2.242 -1.081; H 0.487 2.834 -1.005; H 1.799 -0.756 -2.305; H -2.061 0.586 -2.043; H -1.066 -2.316 1.617; H -1.423 2.309 1.088; O -2.192 3.372 -0.405; H -3.018 3.872 -0.485; H -1.595 3.705 -1.113; O -1.486 -3.993 1.360; H -1.930 -4.432 2.101; H -2.190 -3.784 0.698; O 0.728 -3.930 -2.046; H 0.334 -4.663 -2.541; H 0.910 -4.265 -1.125; O -1.730 -0.346 -3.549; H -2.413 -0.761 -4.096; H -1.390 -1.041 -2.938; O 2.571 -2.134 -2.938; H 2.601 -2.124 -3.906; H 1.949 -2.866 -2.705; O -3.159 -2.979 -0.528; H -3.659 -2.152 -0.293; H -3.693 -3.448 -1.185; O 0.188 1.537 -3.908; H 0.572 1.593 -4.796; H -0.550 0.883 -3.965; O -3.160 -0.005 2.543; H -3.716 -0.198 1.745; H -3.738 -0.034 3.319; O 1.162 -4.385 0.559; H 0.235 -4.356 0.882; H 1.457 -3.444 0.618; O -6.602 0.296 -0.796; H -6.775 1.232 -0.608; H -6.707 0.219 -1.758; O -4.148 -0.554 0.104; H -3.446 -0.040 -0.357; H -5.011 -0.226 -0.244; O -0.250 3.699 -2.313; H 0.214 4.486 -2.636; H -0.138 3.002 -3.007"}, {"species": "[Y(C₂H₃O₂)(OH)(H₂O)₅]⁺", "spin": "singlet", "coordination_number": 8, "shape": "distorted dodecahedral", "bonds_to_the_centre": [{"donor": "carboxyl O of C₂H₃O₂", "B3LYP-D4_lengths_Å": [2.443, 2.451], "ωB97M-V_bond_orders": [0.28, 0.28]}, {"donor": "OH", "B3LYP-D4_lengths_Å": [2.167], "ωB97M-V_bond_orders": [0.7]}, {"donor": "H₂O", "B3LYP-D4_lengths_Å": [2.425, 2.426, 2.444, 2.447, 2.453], "ωB97M-V_bond_orders": [0.3, 0.3, 0.28, 0.28, 0.28]}], "ωB97M-V_charges_e": {"Y": 1.4, "C₂H₃O₂": -0.64, "H₂O, on average": 0.17, "OH": -0.58}, "most_positive_proton": {"on": "O", "ωB97M-V_charge_e": 0.432, "B3LYP-D4_bond_length_Å": 0.971}, "ωB97M-V_levels_eV": {"highest filled": -10.342, "lowest empty": 0.439}, "ωB97M-V_dipole_D": 6.62, "ωB97M-V_SMD_solvation_energy_kJ_per_mol": -385.0, "CCSD_T1_diagnostic": 0.0129, "B3LYP-D4_zero_point_energy_kJ_per_mol": 476.2, "symmetry_number": 1, "searched": {"relaxations by the learned potential": 176, "constitutions ranked by DFT": 23, "forms that DFT began to relax": 9}, "other_forms": [{"form": "[Y(C₂H₃O₂)(OH)(H₂O)₄]⁺", "spin": "singlet", "shape": "pentagonal bipyramidal", "donors": {"carboxyl O of C₂H₃O₂": 2, "H₂O": 4, "OH": 1}, "free_energy_above_it_with_no_outer_waters_kJ_per_mol": {"ωB97M-V": -4.7, "PBE0-D3(BJ)": -10.5, "r²SCAN-D4": -3.8, "LC-ωPBE-D3(BJ)": -10.6}}, {"form": "[Y(C₂H₃O₂)(OH)(H₂O)₆]⁺", "spin": "singlet", "shape": "square antiprismatic", "donors": {"carboxyl O of C₂H₃O₂": 1, "H₂O": 6, "OH": 1}, "free_energy_above_it_with_no_outer_waters_kJ_per_mol": {"ωB97M-V": 13.4, "PBE0-D3(BJ)": 11.0, "r²SCAN-D4": 8.6, "LC-ωPBE-D3(BJ)": 16.3}}], "B3LYP-D4_harmonic_wavenumbers_cm⁻¹": "63i 29 36 51 69 75 79 100 104 116 119 126 129 140 146 155 156 163 170 186 196 215 236 243 271 273 278 295 301 314 324 327 371 435 445 451 464 470 475 529 611 686 956 1014 1047 1346 1395 1421 1488 1524 1562 1566 1569 1573 1595 3042 3127 3164 3754 3757 3758 3758 3759 3831 3834 3835 3836 3836 3842", "B3LYP-D4_atoms_Å": "Y 0.000 0.000 0.000; O -1.358 -1.848 0.866; C -0.562 -2.737 0.426; C -0.890 -4.198 0.587; O 0.498 -2.385 -0.183; H -1.521 -4.367 1.469; H -1.453 -4.519 -0.305; H 0.027 -4.801 0.644; O -2.310 0.827 0.021; O 1.884 -0.257 -1.541; O -0.974 -0.582 -2.143; O 1.915 -0.284 1.462; O -0.552 0.796 2.244; O 0.371 2.080 -0.482; H 1.037 2.405 -1.101; H 2.731 -0.583 1.030; H -1.409 1.254 2.244; H -2.493 1.597 -0.541; H -1.672 0.000 -2.483; H 2.595 0.400 -1.478; H -0.348 -0.697 -2.875; H 2.179 0.456 2.032; H -3.013 0.188 -0.174; H 0.066 1.400 2.685; H 2.323 -1.122 -1.517", "forms_compared_with_outer_waters": {"about": "Each is from its own search, and as DFT left it. Their free energies are by ωB97M-V and the learned potential's vibrations, and are unsure by about 10 kJ/mol. ", "forms": [{"form": "[Y(C₂H₃O₂)(OH)(H₂O)₅]⁺", "spin": "singlet", "shape": "dodecahedral", "donors": {"carboxyl O of C₂H₃O₂": 2, "H₂O": 5, "OH": 1}, "free_energy_kJ_per_mol": 0}, {"form": "[Y(C₂H₃O₂)(OH)(H₂O)₆]⁺", "spin": "singlet", "shape": "square antiprismatic", "donors": {"carboxyl O of C₂H₃O₂": 1, "H₂O": 6, "OH": 1}, "free_energy_kJ_per_mol": 12}]}, "its_clusters_with_outer_waters": [{"hydrogen_bonds_given_to_the_outer_waters": 9, "hydrogen_bonds_taken_from_them": 5, "ωB97M-V_charge_on_them_e": 0.21, "B3LYP-D4_bonds_to_the_centre_Å": {"carboxyl O of C₂H₃O₂": [2.446, 2.493], "OH": [2.266], "H₂O": [2.395, 2.397, 2.422, 2.433, 2.433]}, "ωB97M-V_chemical_potential_less_that_with_no_outer_waters_kJ_per_mol": -32.2}], "the_first_cluster's_B3LYP-D4_atoms_Å": "Y 0.000 0.000 0.000; O -1.319 -1.775 1.047; C -0.561 -2.726 0.671; C -0.893 -4.146 1.029; O 0.460 -2.450 -0.030; H -1.318 -4.199 2.041; H -1.661 -4.504 0.323; H -0.011 -4.793 0.944; O -2.307 0.519 -0.573; O 2.155 -0.233 -1.079; O -0.508 -0.670 -2.283; O 1.474 -0.345 1.859; O -0.830 1.248 1.869; O 0.429 2.080 -0.789; H 0.810 2.059 -1.679; H 2.373 -0.726 1.718; H -1.577 1.894 1.790; H -2.409 1.481 -0.746; H -1.371 -0.312 -2.542; H 2.874 0.326 -0.679; H 0.139 -0.365 -2.961; H 1.619 0.467 2.396; H -2.950 0.270 0.131; H -0.134 1.697 2.396; H 2.504 -1.151 -1.013; O 4.066 -1.153 1.418; H 4.278 -0.294 0.979; H 4.671 -1.238 2.169; O -3.794 -0.683 1.416; H -3.811 -0.216 2.265; H -2.987 -1.244 1.452; O -1.906 3.226 -0.921; H -2.010 3.787 -1.702; H -0.953 2.875 -0.921; O 3.421 2.360 -4.026; H 2.726 1.662 -3.969; H 3.052 3.118 -3.548; O 4.190 1.182 0.010; H 4.666 1.277 -0.854; H 3.688 2.013 0.189; O 4.759 -1.726 -2.716; H 4.146 -2.129 -2.066; H 4.389 -1.956 -3.581; O 1.689 0.211 -3.699; H 2.066 -0.496 -4.246; H 2.015 0.034 -2.779; O 5.321 1.029 -2.457; H 5.100 0.077 -2.580; H 4.686 1.516 -3.032; O 1.521 2.155 2.961; H 1.860 2.550 3.777; H 1.913 2.659 2.202; O 2.376 3.149 0.605; H 1.603 2.792 0.051; H 2.441 4.095 0.408; O 3.142 -2.797 -0.604; H 2.206 -2.961 -0.357; H 3.551 -2.399 0.198; O -2.786 3.128 1.639; H -2.590 3.304 0.687; H -3.677 2.746 1.647"}], "run_times": ["a search by a learned potential (OrbMol-v2, with a cheap continuum), with single points and forces by B3LYP-D4 in C-PCM water in PySCF, 2 runs (31 to 32 atoms): 1,143 to 1,465 s each on 8 vCPUs (AMD EPYC, Intel Xeon).", "relaxation of the likeliest forms by B3LYP-D4 in C-PCM water, in PySCF, 2 runs (31 to 32 atoms): 1,211 to 1,287 s each on 16 vCPUs (AMD EPYC, Intel Xeon).", "a search by a learned potential (OrbMol-v2, with a cheap continuum), with single points by B3LYP-D4 in C-PCM water in PySCF (3 atoms): 18 s on 8 vCPUs (AMD EPYC).", "relaxation of the likeliest forms by B3LYP-D4 in C-PCM water, in PySCF (3 atoms): 17 s on 4 vCPUs (AMD EPYC).", "vibrations by B3LYP-D4 in C-PCM water, in PySCF (3 atoms): 5 s on 4 vCPUs (AMD EPYC).", "def2-TZVPD single points in PySCF, in four functionals in SMD water, and in ωB97M-V also in C-PCM and a vacuum, 7 runs (3 to 28 atoms): 11 to 1,310 s each on 4 vCPUs (AMD EPYC).", "def2-TZVPD single points in PySCF, in four functionals in SMD water, and in ωB97M-V also in C-PCM and a vacuum, 2 runs (29 to 32 atoms): 590 to 845 s each on 8 vCPUs (AMD EPYC).", "vibrations by B3LYP-D4 in C-PCM water, in PySCF, 6 runs (22 to 32 atoms): 497 to 1,707 s each on 16 vCPUs (AMD EPYC, Intel Xeon).", "a search for forms with more bound waters by a learned potential (OrbMol-v2, with a cheap continuum), with single points by B3LYP-D4 in C-PCM water in PySCF, 2 runs (31 to 32 atoms): 113 to 145 s each on 8 vCPUs (AMD EPYC).", "a search of outer waters by a learned potential (OrbMol-v2, with a cheap continuum), 7 runs (61 to 68 atoms): 903 to 1,445 s each on 32 vCPUs (AMD EPYC, Intel Xeon).", "relaxation with outer waters by B3LYP-D4 in C-PCM water, in PySCF, 5 runs (64 to 68 atoms): 618 to 1,016 s each on 32 vCPUs (AMD EPYC, Intel Xeon).", "def2-TZVPD single points in PySCF, in three functionals in SMD water, 7 runs (61 to 68 atoms): 933 to 1,546 s each on 32 vCPUs (AMD EPYC, Intel Xeon).", "relaxation with outer waters by B3LYP-D4 in C-PCM water, in PySCF, 2 runs (61 to 62 atoms): 768 to 1,364 s each on 16 vCPUs (AMD EPYC).", "vibrations with outer waters by B3LYP-D4 in C-PCM water, in PySCF, 6 runs (61 to 62 atoms): 1,720 to 5,561 s each on 32 vCPUs (AMD EPYC, Intel Xeon)."]}